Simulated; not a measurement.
{"material": "amorphous Ge₃₁Sb₂₃As₈Te₃₈", "family": "selector and phase-change alloys", "design": {"base": "Te", "second": "Ge", "second_percent": 31, "third": "Sb", "third_percent": 23, "fourth": "As", "fourth_percent": 8}, "nominal_atomic_percent": {"As": 8.0, "Ge": 31.0, "Sb": 23.0, "Te": 38.0}, "method": "One cell of this glass, which learned potentials quenched from the melt and DFT then relaxed. One cell's values scatter about the glass's. The melts were cooled under a load, which was chosen to bring six trial glasses near their measured densities. So fast a quench leaves more disorder than a real glass has, and the composition may really crystallise or unmix. VASP then calculated the cells in r²SCAN+rVV10 at one k-point, without spin. A cell counts as relaxed if no force is over 0.15 eV/Å. A learned potential proposes how the ions follow a strain or a field, and directions in which it slides are pinned. That can leave one cell's modulus a fifth too high. The moduli are Voigt's averages, an upper bound. Neighbours are counted within 0.4 Å of the sum of their covalent radii but not across four-membered rings, and their means are over the atoms. The mean bond length averages each kind of bond's median. The formation energy is from the elements' crystals and molecules, whose runs had their own cutoff and k-meshes, with no correction. The electrons' responses are plain r²SCAN's. The spectrum is of independent electrons on a finer mesh, with the empty bands raised by HSE06's shift. Tauc's line is fitted where α is 100,000 to 400,000 per cm. The index is at 1550 nm, from that spectrum alone. The index leaves out the defects' absorption, below the Tauc gap or under 0.25 eV in r²SCAN. A nearly gapless cell's index can be a fifth from the others'.", "check_against_measurements": {"summary": "Against measurements on chalcogenide films and glasses, this method's mean error, and its root-mean-square error in a change, were: density 3% low and 4% (32 cases, and 1 with no value); Young's modulus 14% low and 20% (32 cases); index 7% high and 11% (18 cases); dielectric constant κ 4% high and 24% (8 cases, and 2 with no value); Tauc gap 22% low and 29% (27 cases). Over amorphous materials of all sorts, they were 1% high and 2% for 50 bond lengths, and 1% high and 13% for 53 coordination numbers. Between like materials the Tauc gap did no better than predicting no change. There were too few cases to judge dielectric constant κ. No formation energy or thermal conductivity was compared.", "properties": {"density": {"bar": "met", "least_change_taken_as_resolved": "10%"}, "Young's modulus": {"bar": "missed, with an error in a change of 20%, against a bar of 13% and 44% for predicting no change", "least_change_taken_as_resolved": "22%"}, "refractive index": {"bar": "missed, with an error in a change of 11%, against a bar of 3.5% and 22% for predicting no change", "least_change_taken_as_resolved": "13%"}, "mean bond length": {"bar": "missed, with an error in a change of 2.7% among films, against a bar of 2% and 22% for predicting no change", "least_change_taken_as_resolved": "4%"}, "mean coordination number": {"bar": "missed, with an error in a change of 13% (15% among films), against a bar of 10% and 69% for predicting no change", "least_change_taken_as_resolved": "17%"}}, "failed": {"Tauc gap, between like materials": "an error in a change of 29%, against a bar of 9% and 24% for predicting no change"}}, "doubts": ["Its gap in r²SCAN is under 0.25 eV on the spectrum's finer mesh, and defect levels often inflate such a cell's ε∞, which here is 21.7."], "atoms_in_the_cell": {"As": 8, "Ge": 32, "Sb": 24, "Te": 39}, "density_g_per_cm3": 5.601, "youngs_modulus_gpa": 27.444, "mean_coordination": 2.99, "mean_bond_length_angstrom": 2.699, "formation_energy_ev_per_atom": 0.072, "static_dielectric_constant": 31.841, "refractive_index": 5.223, "tauc_gap_ev": 0.263, "bulk_modulus_gpa": 22.716, "shear_modulus_gpa": 10.566, "electronic_dielectric_constant": 21.739, "hse06_gap_between_levels_at_gamma_ev": 0.511, "failures": [], "structure_from_the_learned_potential": {"cubic_cell_side_angstrom": 14.634, "positions_angstrom": {"As": [[12.357, 5.615, 5.622], [7.592, 14.074, 8.012], [1.723, 9.108, 7.595], [7.007, 0.513, 10.632], [9.762, 0.564, 8.22], [8.732, 5.267, 4.961], [13.868, 2.9, 3.174], [5.716, 4.052, 11.342]], "Ge": [[11.776, 14.222, 3.514], [5.898, 7.106, 7.174], [10.418, 0.299, 10.571], [13.932, 7.258, 2.471], [10.669, 6.319, 3.956], [13.646, 9.045, 11.295], [14.105, 0.236, 12.464], [7.09, 5.309, 3.172], [14.135, 5.249, 3.992], [5.093, 4.716, 7.213], [10.46, 1.716, 3.799], [11.228, 1.949, 14.065], [1.077, 6.724, 7.69], [3.45, 4.659, 12.426], [10.924, 4.127, 10.657], [2.506, 4.904, 2.12], [11.664, 11.609, 10.997], [1.583, 2.594, 2.499], [5.809, 8.61, 9.102], [4.842, 14.005, 10.998], [10.047, 8.572, 3.165], [8.141, 7.3, 6.236], [9.723, 2.179, 1.427], [5.874, 2.35, 9.514], [3.872, 7.971, 10.434], [8.975, 5.263, 9.632], [2.479, 12.919, 0.304], [3.686, 12.124, 9.681], [8.415, 8.159, 1.294], [3.424, 6.487, 4.035], [10.539, 13.279, 6.874], [9.899, 2.285, 11.985]], "Sb": [[14.021, 1.997, 5.729], [11.959, 5.841, 12.461], [7.748, 3.942, 0.936], [7.964, 11.878, 9.547], [6.143, 1.368, 2.245], [12.209, 10.071, 2.747], [0.805, 10.36, 5.363], [11.392, 3.143, 6.04], [7.485, 6.156, 11.699], [2.006, 1.14, 8.658], [8.066, 13.027, 5.452], [1.778, 8.767, 13.743], [7.184, 2.213, 12.778], [13.009, 3.382, 9.144], [11.017, 8.773, 11.613], [9.423, 6.074, 14.452], [14.582, 6.538, 11.385], [13.309, 3.655, 14.013], [14.057, 10.605, 13.462], [4.191, 13.892, 2.776], [13.761, 14.558, 1.739], [4.571, 1.616, 14.413], [13.299, 6.303, 8.821], [5.502, 10.293, 13.264]], "Te": [[1.695, 1.322, 0.2], [11.952, 13.992, 14.188], [5.312, 13.202, 13.435], [2.536, 10.094, 11.134], [1.206, 12.726, 12.407], [11.684, 8.877, 14.342], [0.778, 6.145, 0.481], [12.715, 9.699, 5.543], [1.655, 5.075, 5.653], [1.539, 8.595, 3.279], [0.384, 12.14, 2.062], [14.615, 3.092, 11.495], [13.927, 9.908, 8.853], [8.676, 9.582, 5.108], [2.944, 5.765, 9.336], [9.953, 7.137, 8.127], [5.131, 12.46, 4.888], [3.567, 10.237, 0.767], [2.552, 0.973, 4.32], [11.419, 5.129, 1.75], [9.452, 12.904, 11.972], [7.956, 10.452, 0.128], [10.558, 11.097, 8.508], [7.627, 3.627, 7.96], [5.415, 10.962, 7.982], [3.026, 1.24, 11.306], [12.93, 14.235, 10.087], [7.643, 8.95, 10.871], [4.508, 1.464, 7.43], [13.075, 13.842, 5.802], [1.72, 13.028, 8.175], [6.085, 7.553, 2.351], [5.178, 4.097, 4.454], [4.462, 4.424, 0.386], [8.118, 1.174, 4.905], [4.21, 8.513, 5.825], [8.203, 0.031, 0.87], [10.278, 12.209, 2.862], [4.546, 7.144, 12.813]]}}, "structure_relaxed_by_dft": {"cubic_cell_side_angstrom": 14.749, "positions_angstrom": {"As": [[12.366, 5.663, 5.617], [7.731, 14.126, 8.132], [1.786, 9.223, 7.693], [7.168, 0.48, 10.676], [9.892, 0.523, 8.252], [8.765, 5.327, 4.979], [14.052, 2.897, 3.246], [5.848, 4.078, 11.374]], "Ge": [[11.858, 14.413, 3.494], [5.966, 7.156, 7.278], [10.46, 0.206, 10.611], [14.037, 7.272, 2.453], [10.698, 6.355, 3.926], [13.738, 9.104, 11.416], [14.077, 0.176, 12.62], [7.101, 5.37, 3.214], [14.222, 5.27, 4.05], [5.249, 4.731, 7.342], [10.522, 1.781, 3.744], [11.283, 1.945, 14.079], [1.039, 6.86, 7.812], [3.535, 4.6, 12.557], [11.024, 4.167, 10.78], [2.479, 4.911, 2.15], [11.708, 11.564, 11.091], [1.683, 2.561, 2.598], [5.804, 8.74, 9.176], [4.971, 14.034, 10.895], [10.076, 8.671, 3.237], [8.186, 7.345, 6.279], [9.776, 2.281, 1.35], [6.08, 2.339, 9.561], [3.872, 7.981, 10.49], [9.072, 5.349, 9.748], [2.442, 13.024, 0.376], [3.508, 12.254, 9.695], [8.346, 8.332, 1.411], [3.393, 6.466, 4.197], [10.739, 13.382, 6.884], [9.982, 2.244, 11.978]], "Sb": [[14.085, 2.066, 5.82], [12.127, 5.709, 12.72], [7.805, 4.079, 0.902], [8.207, 11.79, 9.425], [6.204, 1.384, 2.291], [12.291, 10.142, 2.779], [0.834, 10.399, 5.421], [11.411, 3.162, 6.012], [7.57, 6.247, 11.846], [2.153, 1.342, 8.67], [8.202, 13.205, 5.476], [1.757, 8.785, 13.878], [7.329, 2.256, 12.79], [13.083, 3.544, 9.139], [11.029, 8.856, 11.499], [9.48, 6.396, 14.599], [14.654, 6.56, 11.51], [13.557, 3.476, 13.857], [14.182, 10.579, 13.705], [4.312, 13.961, 2.827], [13.747, 0.004, 1.617], [4.609, 1.656, 14.597], [13.385, 6.488, 8.96], [5.465, 10.456, 13.554]], "Te": [[1.841, 1.266, 0.279], [11.86, 14.064, 14.252], [5.325, 13.304, 13.438], [2.597, 10.085, 11.367], [1.049, 12.763, 12.602], [11.419, 8.966, 14.26], [0.69, 6.0, 0.511], [12.854, 9.703, 5.561], [1.537, 5.152, 5.825], [1.576, 8.568, 3.377], [0.383, 12.434, 2.182], [0.07, 2.971, 11.292], [14.222, 10.173, 9.037], [8.715, 9.677, 5.226], [2.855, 5.78, 9.429], [10.015, 7.181, 8.151], [5.298, 12.533, 4.962], [3.48, 10.31, 0.861], [2.643, 0.908, 4.398], [11.513, 5.303, 1.693], [9.381, 12.853, 11.891], [7.869, 10.699, 0.38], [10.893, 11.188, 8.47], [7.828, 3.682, 8.044], [5.38, 11.103, 8.074], [3.166, 1.174, 11.31], [12.973, 14.341, 10.224], [7.68, 9.016, 11.001], [4.715, 1.429, 7.476], [13.239, 14.02, 5.736], [1.756, 13.408, 7.982], [6.083, 7.689, 2.561], [5.256, 4.13, 4.607], [4.494, 4.479, 0.454], [8.199, 1.259, 4.944], [4.202, 8.486, 5.911], [8.3, 0.067, 0.944], [10.404, 12.329, 2.897], [4.596, 7.064, 12.828]]}}, "run_times": ["melt and quench on a learned NEP in LAMMPS, and an anneal on PET-MAD-S 1.6, 6 runs (97 to 103 atoms): 1,076 to 1,199 s each on 4 vCPUs (AMD EPYC).", "r²SCAN+rVV10 relaxation in VASP, 6 runs (97 to 103 atoms): 390 to 1,689 s each on 16 vCPUs (AMD EPYC, Intel Xeon).", "r²SCAN response to a field in VASP, 3 runs (97 to 103 atoms): 2,262 to 5,616 s each on 16 vCPUs (AMD EPYC, Intel Xeon).", "r²SCAN+rVV10 force constants in VASP, 3 runs (97 to 103 atoms): 527 to 997 s each on 16 vCPUs (AMD EPYC).", "r²SCAN+rVV10 elastic constants in VASP, 6 runs (97 to 103 atoms): 700 to 2,119 s each on 16 vCPUs (AMD EPYC, Intel Xeon).", "HSE06 levels in VASP, 4 runs (97 to 103 atoms): 156 to 241 s each on 16 vCPUs (AMD EPYC, Intel Xeon).", "r²SCAN optical spectrum in VASP, 4 runs (97 to 103 atoms): 590 to 927 s each on 16 vCPUs (AMD EPYC).", "r²SCAN response to a field in VASP, with no result: 89 s on 16 vCPUs (AMD EPYC)."]}